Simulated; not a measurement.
{"formula": "PtCu4Au5", "space_group": "P4/mmm", "property": "orbital make-up of the electronic states", "method": {"name": "r²SCAN, with Löwdin's projections of the states", "program": "our DFT code", "known_error": "In our tests on 61 crystals, our DFT code and VASP agreed within 0.05 eV on a centre and 1 point on a share nine times in ten, but another choice of orbitals often changes a share by 10 to 60% of itself, and typically moves a centre by 0.1 eV, or by 0.3 for an early metal's d and 0.7 for a metal's p."}, "notes": ["Our DFT code projects the states on free atoms' orbitals, made orthogonal by Löwdin's method, and our own script averages over energy, so counts and shares are approximate.", "A shell's centre is the mean energy of the middle 80% of its filled states, over all its element's atoms, and its marks are the means around their 10% and 90% points. Its count includes its share of the bonds, so a formally empty shell has one too.", "Energies are from the Fermi level, and states are counted down to −12 eV. A shell may have gaps between its marks, so its centre is a mean and needn't be a level. Weight in a distant band can pull a mark far out, and the centre too.", "Densities of states are of both spins, and are converged to about 5%, except beside narrow peaks and in dips. Those at the Fermi level are averaged over about 0.1 eV, so beside a steep edge they take in its tail.", "These states are calculated without spin–orbit coupling, which would split Au 5d and Pt 5d."], "caution": "Some of these results are doubtful; see the notes after them.", "structure": {"cell": {"a": 2.876, "c": 17.977}, "sites": [["Pt", "1a", 0, 0, 0], ["Cu", "2g", 0, 0, 0.2069], ["Cu", "2g", 0, 0, 0.4022], ["Au", "1d", 0.5, 0.5, 0.5], ["Au", "2h", 0.5, 0.5, 0.1111], ["Au", "2h", 0.5, 0.5, 0.3047]], "relaxed_in": "r²SCAN", "starting_structure": "a calculated one from the Alexandria database"}, "values": {"filled_shells": {"Pt 5d": {"electrons_per_atom": 9.2, "centre_eV": -2.56, "lower_mark_eV": -5.6, "upper_mark_eV": -0.7}, "Cu 3d": {"electrons_per_atom": 9.8, "centre_eV": -2.51, "lower_mark_eV": -4.5, "upper_mark_eV": -1.7}, "Au 5d": {"electrons_per_atom": 9.7, "centre_eV": -4.71, "lower_mark_eV": -6.4, "upper_mark_eV": -2.1}}, "states_at_the_fermi_level_per_eV_per_atom": 0.32, "mean_states_per_eV_per_atom_in_ranges_from_the_fermi_level": {"−1.5 to 0 eV": 0.56, "−0.3 to 0 eV": 0.34, "0 to 0.3 eV": 0.3, "0 to 1.5 eV": 0.27}, "shares_at_the_fermi_level_percent": {"Au 5d": 17, "Pt 5d": 16, "Cu 3d": 12, "the rest": 55}, "states_at_the_fermi_level_per_eV_per_atom_of_its_element": {"Pt 5d": 0.5, "Cu 3d": 0.099, "Au 5d": 0.11}}, "ground_state": {"method": "r²SCAN", "program": "our DFT code", "energy_above_hull_meV_per_atom": 43, "magnetic_order": "none"}, "notes_on_the_results": {"notes": ["Within 1.5 eV of the Fermi level the density of states, per eV and atom and averaged over about 0.1 eV, is highest (0.94) at the lower end of that range. Within 1.5 eV of the Fermi level it is lowest (0.24) at +1.15 eV.", "The rest of the states lies in shells that aren't named, such as most elements' outer s, or in no orbital, as between the atoms. At the Fermi level it is so large that the named shells are a poor description. Most metals' empty p shells aren't projected on, so their neighbours' counts and shares take in part of that weight."]}, "run_times": {"this_property": ["Our DFT code, r²SCAN single point with density of states (10 atoms, 432 k-points, 2,116-point k-mesh for the density of states): 15 s on 16 vCPUs (AMD EPYC)."]}}